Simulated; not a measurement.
{"formula": "Sc2Mg2Zn", "space_group": "I4/mmm", "property": "orbital make-up of the electronic states", "method": {"name": "r²SCAN, with Löwdin's projections of the states", "program": "our DFT code", "known_error": "In our tests on 61 crystals, our DFT code and VASP agreed within 0.05 eV on a centre and 1 point on a share nine times in ten, but another choice of orbitals often changes a share by 10 to 60% of itself, and typically moves a centre by 0.1 eV, or by 0.3 for an early metal's d and 0.7 for a metal's p."}, "notes": ["Our DFT code projects the states on free atoms' orbitals, made orthogonal by Löwdin's method, and our own script averages over energy, so counts and shares are approximate.", "A shell's centre is the mean energy of the middle 80% of its filled states, over all its element's atoms, and its marks are the means around their 10% and 90% points. Its count includes its share of the bonds, so a formally empty shell has one too.", "In our tests against measurement (in arXiv:1505.05245 and arXiv:2007.11150), r²SCAN put the d states of Zn and Cd 1.6 to 3.2 eV too high.", "Energies are from the Fermi level, and states are counted down to −17 eV. A shell may have gaps between its marks, so its centre is a mean and needn't be a level. Weight in a distant band can pull a mark far out, and the centre too.", "Densities of states are of both spins, and are converged to about 5%, except beside narrow peaks and in dips. Those at the Fermi level are averaged over about 0.1 eV, so beside a steep edge they take in its tail.", "The rest of the states lies in shells that aren't named, such as most elements' outer s, or in no orbital, as between the atoms. Most metals' empty p shells aren't projected on, so their neighbours' counts and shares take in part of that weight.", "The d shell of Sc is wide enough to take in part of the neighbours' states, so its weight in the filled states and at the Fermi level can be too high."], "caution": "The crystal's structure or ground state is in some doubt; see the notes after the results.", "structure": {"cell": {"a": 3.342, "c": 19.051}, "sites": [["Sc", "4e", 0, 0, 0.4149], ["Mg", "4e", 0, 0, 0.1991], ["Zn", "2a", 0, 0, 0]], "relaxed_in": "r²SCAN", "starting_structure": "a guess, made by putting other elements into another crystal's structure, and relaxing or resizing it with learned potentials"}, "values": {"filled_shells": {"Sc 3d": {"electrons_per_atom": 2.1, "centre_eV": -1.32, "lower_mark_eV": -3.8, "upper_mark_eV": -0.2}, "Zn 3d": {"electrons_per_atom": 9.9, "centre_eV": -7.37, "lower_mark_eV": -7.5, "upper_mark_eV": -7.2}}, "states_at_the_fermi_level_per_eV_per_atom": 0.7, "mean_states_per_eV_per_atom_in_ranges_from_the_fermi_level": {"−1.5 to 0 eV": 0.61, "−0.3 to 0 eV": 0.61, "0 to 0.3 eV": 0.92, "0 to 1.5 eV": 0.9}, "shares_at_the_fermi_level_percent": {"Sc 3d": 70, "Zn 3d": 1, "the rest": 29}, "states_at_the_fermi_level_per_eV_per_atom_of_its_element": {"Sc 3d": 1.22, "Zn 3d": 0.018}}, "ground_state": {"method": "r²SCAN", "program": "our DFT code", "energy_above_hull_meV_per_atom": 9, "magnetic_order": "antiferromagnetic"}, "notes_on_the_results": {"notes": ["Within 1.5 eV of the Fermi level the density of states, per eV and atom and averaged over about 0.1 eV, is highest (1.28) at +0.55 eV. Within 1.5 eV of the Fermi level it is lowest (0.44) at −1.40 eV.", "The remaining notes are on the crystal's structure and ground state.", "DFT often gives a metal weak moments that the real one lacks, so this one's may not be real."]}, "run_times": {"this_property": ["Our DFT code, r²SCAN single point with density of states (10 atoms, 363 k-points, 1,600-point k-mesh for the density of states, spin-polarised): 47 s on 16 vCPUs (AMD EPYC)."]}}